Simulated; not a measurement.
{"formula": "K2Tc3Se6", "space_group": "C2/c", "property": "refractive index and optical absorption", "method": {"name": "r²SCAN by independent particles, moved to HSE06's gap, without excitons, local fields, phonons or spin–orbit coupling", "program": "dft", "known_error": "In our tests on 54 crystals with direct gaps over 1.2 eV, it missed the refractive index measured below the gap by 3% on average, while Abbe numbers were about a quarter too high, and absorption near the edge was often only half the measured."}, "notes": ["The onsets share the error of HSE06's gap. In our tests on 150 semiconductors to which it gave 1 to 4 eV, HSE06 missed the measured gap by 0.3 eV on average, and was up to about 1 eV too narrow in ionic ones.", "Coordinates of k are in the reciprocal axes of the conventional cell.", "The remaining notes are on the crystal's structure and ground state.", "The gap in r²SCAN is typically 20 to 30% too narrow, by our tests."], "values": {"refractive_index_at_long_wavelengths": 3.07, "electronic_permittivity": 9.4, "refractive_index_at_589_nm": 3.91, "refractive_index_at_589_nm_by_polarisation": {"perpendicular to the bc plane": 3.6, "along b": 4.03, "along c": 4.1}, "birefringence_at_long_wavelengths": 0.125, "birefringence_at_589_nm": 0.502, "abbe_number": null, "onset_of_direct_absorption_at_1_per_μm_eV": 1.79, "onset_above_band_gap_eV": 0.18, "onset_of_direct_absorption_at_10_per_μm_eV": 2.14, "direct_absorption_at_589_nm_per_μm": 8.5, "efficiency_of_an_ideal_solar_cell_0.5_μm_thick_by_direct_absorption_percent": 24.5}, "structure": {"cell": {"a": 17.269, "b": 10.133, "c": 12.394, "beta": 91.58}, "sites": [["K", "4e", 0, 0.1065, 0.25], ["K", "4e", 0, 0.7189, 0.25], ["K", "8f", 0.1143, 0.2608, 0.018], ["Tc", "8f", 0.1601, 0.3438, 0.474], ["Tc", "8f", 0.2085, 0.179, 0.6244], ["Tc", "8f", 0.2096, 0.1102, 0.4189], ["Se", "8f", 0.0317, 0.4664, 0.4187], ["Se", "8f", 0.0837, 0.137, 0.5179], ["Se", "8f", 0.1476, 0.0864, 0.8038], ["Se", "8f", 0.163, 0.4083, 0.6683], ["Se", "8f", 0.1653, 0.2761, 0.2798], ["Se", "8f", 0.2433, 0.4589, 0.9318]], "relaxed_in": "r²SCAN", "starting_structure": "a calculated one from the Materials Project"}, "ground_state": {"method": "r²SCAN", "program": "dft", "energy_above_hull_meV_per_atom": 0, "magnetic_order": "none"}, "notes_on_the_results": {"notes": ["Every transition is moved up by 0.46 eV, which makes the least direct gap 1.61 eV, as in HSE06. That is also its band gap.", "The transition across r²SCAN's least direct gap, at the zone-boundary point k = (1, 0, 0), is forbidden or nearly so: its Kane energy 2|p|²/m is under 0.01 eV. The first transition at that point whose mean Kane energy is 1 eV or more lies 1.18 eV higher.", "Some polarisation reaches 1 per μm at 1.72 eV, and at 1.90 eV all of them do, a spread of 0.18 eV. The first polarisation lies at 40° from c and the last along b, 90° apart.", "Up to 9 eV, the mean ε₂, smoothed by 0.1 eV, has peaks of 12 at 3.1 eV, 13 at 4.5 eV and 5.0 at 7.3 eV.", "Light of 589 nm lies above the direct gap, so the index there is the real part of a complex one, which we haven't tested and which can change fast with the wavelength. The mean index doesn't rise from 656 nm to 486, where it is 3.72 and 3.70, so it has no Abbe number.", "Sunlight (AM1.5G) offers 25.1 mA/cm² above the band gap of 1.61 eV, of which a film 500 nm thick on a mirror, with no reflection at its front, absorbs 20.3. With only the radiative loss of a perfect absorber with that gap, a film's efficiency would be 24.5%."]}, "run_times": {"this_property": ["HSE06 single point with band energies (44 atoms, 6 k-points, bands at 4 k-points): 59 s on 32 vCPUs (Intel Xeon).", "r²SCAN single point with independent-particle optics (44 atoms, 18 k-points, 575 bands, k·p interpolation between the k-points): 3.0 min on 16 vCPUs (Intel Xeon).", "r²SCAN single point with independent-particle optics (44 atoms, 18 k-points, 1 k-point for the optics, 125 empty bands): 71 s on 16 vCPUs (Intel Xeon).", "Together these used 98 vCPU-minutes."]}}